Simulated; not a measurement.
{"formula": "Ba3Si2B6O16", "space_group": "P-1", "property": "Seebeck coefficient against doping and temperature", "of": {"carriers": "holes"}, "method": {"name": "Boltzmann equation at a constant relaxation time, on HSE06's bands with spin–orbit coupling, as our own script fitted them to its levels and r²SCAN's", "program": "The DFT code and BoltzTraP2 26.3.1", "known_error": "In our only tests with gaps over 1 eV in r²SCAN, on three oxides and TiCoSb, whose gaps reach 2.2 eV, it fell short of all 14 measured coefficients, typically by a third. Our checks add no k-points between the lines that a note describes, so a value can occasionally be off by several times what they show, above all where many bands cross near an edge, as in a supercell."}, "notes": ["Each mass is that of one parabolic band with as many holes and the same conductivity or Seebeck coefficient.", "The values without an axis are for grains of all orientations side by side. In so low a symmetry the axes are the conductivity's principal ones, which are found anew at each doping and temperature.", "While one sign of carrier conducts, the coefficient depends on how the relaxation time changes with energy, and not on its length. The second set of values has scattering in proportion to the density of states, which in doped crystals missed measurements by more, nearly always falling short, and sometimes had the wrong sign.", "Doping only moves the Fermi level in the static crystal's bands, which is crude at 10²¹ per cm³. Phonon drag and polarons are left out, and whether the crystal can be so doped or so heated isn't calculated.", "The remaining notes are on the crystal's structure and ground state.", "The gap in r²SCAN is typically 20 to 30% too narrow, by our tests."], "caution": "Some of these results are doubtful; see the notes after them.", "structure": {"cell": {"a": 5.032, "b": 7.572, "c": 8.547, "alpha": 77.17, "beta": 77.73, "gamma": 87.36}, "sites": [["Ba", "1a", 0, 0, 0], ["Ba", "2i", 0.1211, 0.5798, 0.7341], ["Si", "2i", 0.2589, 0.1738, 0.5595], ["B", "2i", 0.3167, 0.7597, 0.296], ["B", "2i", 0.469, 0.3047, 0.9755], ["B", "2i", 0.4787, 0.0916, 0.253], ["O", "2i", 0.0287, 0.7267, 0.3888], ["O", "2i", 0.2003, 0.3242, 0.9943], ["O", "2i", 0.2786, 0.972, 0.6724], ["O", "2i", 0.2847, 0.1783, 0.3665], ["O", "2i", 0.3551, 0.6391, 0.1784], ["O", "2i", 0.3655, 0.9451, 0.2048], ["O", "2i", 0.4041, 0.7715, 0.8954], ["O", "2i", 0.4987, 0.7057, 0.4147]], "relaxed_in": "r²SCAN", "starting_structure": "a measured one from the Crystallography Open Database"}, "values": {"net_doping_per_cm3": [1e+18, 1e+19, 1e+20, 1e+21], "seebeck_coefficient_microvolt_per_K": {"300 K": [756, 558, 360, 171], "600 K": [811, 612, 414, 215], "900 K": [828, 629, 430, 229]}, "seebeck_coefficient_with_scattering_by_density_of_states_microvolt_per_K": {"300 K": [699, 501, 306, 136], "600 K": [802, 603, 406, 215], "900 K": [833, 634, 436, 238]}, "seebeck_coefficient_by_axis_microvolt_per_K": {"best conducting": {"300 K": [747, 549, 352, 162], "600 K": [804, 606, 408, 209], "900 K": [822, 624, 425, 224]}, "second": {"300 K": [757, 558, 361, 169], "600 K": [808, 610, 411, 213], "900 K": [830, 632, 433, 234]}, "third": {"300 K": [795, 597, 400, 210], "600 K": [836, 637, 438, 235], "900 K": [839, 641, 442, 238]}}, "conductivity_over_relaxation_time_1e18_per_ohm_m_s": {"300 K": [0.0026, 0.026, 0.25, 2.1], "600 K": [0.0017, 0.017, 0.17, 1.6], "900 K": [0.0013, 0.013, 0.13, 1.3]}, "conductivity_over_relaxation_time_by_axis_1e18_per_ohm_m_s": {"best conducting": {"300 K": [0.0047, 0.047, 0.46, 3.9], "600 K": [0.0029, 0.029, 0.29, 2.7], "900 K": [0.0022, 0.022, 0.22, 2.1]}, "second": {"300 K": [0.0019, 0.019, 0.19, 1.6], "600 K": [0.0013, 0.012, 0.12, 1.2], "900 K": [0.00098, 0.0098, 0.098, 0.93]}, "third": {"300 K": [0.001, 0.01, 0.1, 0.95], "600 K": [0.00089, 0.0089, 0.088, 0.86], "900 K": [0.00076, 0.0076, 0.076, 0.73]}}, "fermi_level_below_the_valence_band_top_eV": {"300 K": [-0.17, -0.11, -0.05, 0.01], "600 K": [-0.4, -0.28, -0.16, -0.03], "900 K": [-0.63, -0.46, -0.28, -0.09]}, "conductivity_mass_in_electron_masses": {"300 K": [11, 11, 11, 13], "600 K": [17, 17, 17, 18], "900 K": [21, 21, 21, 23]}, "seebeck_mass_in_electron_masses": {"300 K": [7.6, 7.6, 7.6, 7.4], "600 K": [5.8, 5.8, 5.8, 5.5], "900 K": [4.4, 4.4, 4.4, 4.1]}, "highest_power_factor_over_relaxation_time_1e10_W_per_m_K2_s": {"300 K": 6.3, "600 K": 7.2, "900 K": 6.6}, "doping_at_that_power_factor_per_cm3": {"300 K": 9e+20, "600 K": 1e+21, "900 K": 1e+21}, "seebeck_coefficient_at_that_power_factor_microvolt_per_K": {"300 K": 183, "600 K": 215, "900 K": 229}, "gap_of_these_bands_eV": 7.37}, "ground_state": {"method": "r²SCAN", "program": "dft", "energy_above_hull_meV_per_atom": 0, "magnetic_order": "none"}, "notes_on_the_results": {"notes": ["The holes are so heavy that they may hop rather than move in bands, which the calculation assumes.", "The bands are r²SCAN's, corrected by a fit to HSE06's own levels at 40 k-points. Near the edges the fit misses a point that is left out of it by about 2 meV, on average.", "The bands have a gap of 7.37 eV, against a gap of 6.25 eV in r²SCAN with spin–orbit coupling.", "Within 0.3 eV of their top, the valence bands have maxima at the zone-boundary point k = (0, 0, 0.5) (one valley) and at the zone-boundary point k = (0.5, −0.5, 0) (one valley, 0.08 eV lower). Here k is in the reciprocal axes of the conventional cell. Valleys with a barrier of under 15 meV between them count as one. Where two bands cross, the interpolation can make the crossing look like a valley.", "The sums count the calculated bands' states within 1.2 eV of the band edges, with BoltzTraP2's limit on the Fermi function's argument (fd._FD_XMAX) set to 60. For the second set, our script finds the mean squared velocity at each energy in bins of 0.005 meV, on up to eight randomly shifted k-meshes.", "BoltzTraP2 interpolated the bands from 1,282 k-points that symmetry leaves distinct, and misses further points near the edges by about 1 meV. The crystal's lattice planes lie up to 8.2 Å apart, so each k-point near a band edge was put on a line of 16 across the zone, at right angles to those planes. As a check, the sums were repeated with lines of half as many, and with a Fourier series that is smoother from one line to the next, each time with other random shifts. That changes the given tables of Seebeck coefficients and conductivities by 1% or less, with a coefficient's size taken as at least 86 μV/K and at most 500.", "The highest power factor is sought among the dopings of 10¹⁷ to 10²¹ per cm³ that give the coefficient the carriers' own sign, and leave the Fermi level within 0.5 eV of the gap. At 600 and 900 K it is still rising at one of those limits."]}, "run_times": {"this_property": ["r²SCAN+SOC single point with band energies, 18 runs (27 atoms, 36 k-points): from 21 s (bands at 4 k-points) to 4.6 min (bands at 94 k-points) on 16 vCPUs, summing to 24 min.", "Gaussian-process model of a hybrid's correction to the bands, 3 runs: 1 to 2 s each on 4 vCPUs, summing to 5 s.", "HSE06+SOC single point with band energies, 3 runs (27 atoms, 18 k-points, light settings): from 1.8 min (bands at 9 k-points) to 2.0 min (bands at 12 k-points) on 32 vCPUs (AMD EPYC), summing to 5.8 min.", "BoltzTraP2, band interpolation and Boltzmann transport, 3 runs (27 atoms, 15 bands): from 28 s (642 irreducible k-points) to 32 s (1,282 irreducible k-points) on 4 vCPUs (Intel Xeon), summing to 88 s.", "BoltzTraP2, band interpolation and search for valleys (27 atoms, 15 bands, 156 irreducible k-points): 3 s on 4 vCPUs (Intel Xeon).", "Together these used 9.7 vCPU-hours."]}}